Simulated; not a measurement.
{"formula": "Co3PdN", "space_group": "Pm-3m", "property": "electric field gradients and quadrupole couplings", "method": {"name": "r²SCAN", "program": "dft", "known_error": "In our tests on 74 crystals, none a known magnet or with a U, 83 quadrupole couplings lay typically 10% from the measured ones, but small ones can be far off, and in four salts with nearly degenerate d orbitals Fe's Mössbauer splittings were mostly 1.6 to 3 times too large."}, "notes": ["The gradients are for atoms at rest. Vzz is the tensor's principal value of largest size. A coupling is the size of eQVzz/h, for the isotope's tabulated quadrupole moment Q (Stone, IAEA, INDC(NDS)-0833, 2021).", "The gradients are those of the magnetic state, whose order, uneven filling of the orbitals or slight distortion can give a site a gradient or an asymmetry that the structure's symmetry forbids. Where it makes a site's atoms differ, the largest is given. An NQR line leaves out the hyperfine field of that order, which would split it.", "The remaining notes are on the crystal's structure and ground state.", "r²SCAN can give a metal moments that are too large, or that the real one lacks, and can choose the wrong order."], "values": {"sites": {"Co": {"Vzz_1e21_V_per_m2": -1.48, "asymmetry": 0.0, "Vzz_axis": "along ⟨100⟩ (towards a neighbouring N)", "isotope": "59Co", "quadrupole_coupling_size_MHz": 15.0, "highest_NQR_line_MHz": 3.22}, "Pd": {"Vzz_1e21_V_per_m2": 0.0}, "N": {"Vzz_1e21_V_per_m2": 0.0}}}, "structure": {"cell": {"a": 3.79}, "sites": [["Co", "3c", 0, 0.5, 0.5], ["Pd", "1a", 0, 0, 0], ["N", "1b", 0.5, 0.5, 0.5]], "relaxed_in": "r²SCAN", "starting_structure": "a calculated one, made by putting other elements into a structure from the Materials Project or the Crystallography Open Database and relaxing it with the learned potential PET-OMat"}, "ground_state": {"method": "r²SCAN", "program": "dft", "energy_above_hull_meV_per_atom": 0, "magnetic_order": "ferromagnetic"}, "notes_on_the_results": {"notes": ["Among the atoms of Co, Vzz lies along 3 different directions.", "By Löwdin's projections, Co's d orbitals hold 7.65 electrons, and dxy + dx²−y² − (dxz + dyz)/2 − dz² is +0.29, with z along the axis of Vzz. These counts move charge from anions to cations, so they compare only between sites with like neighbours, and to about 0.03 electron. A positive imbalance makes Vzz more positive, but uneven p orbitals, which aren't counted, often outweigh it."]}, "run_times": {"this_property": ["r²SCAN single point with electric field gradients, 2 runs (5 atoms, spin-polarised): 40 s (3,456 k-points) and 81 s (6,750 k-points) on 4 vCPUs (AMD EPYC).", "r²SCAN single point (5 atoms, 1,458 k-points, spin-polarised): 23 s on 4 vCPUs (AMD EPYC).", "Together these used 9.6 vCPU-minutes."]}}